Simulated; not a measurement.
{"material": "amorphous Sb₅₉Se₂₇Te₁₄", "family": "selector and phase-change alloys", "design": {"base": "Sb", "second": "Se", "second_percent": 27, "third": "Te", "third_percent": 14, "fourth": null, "fourth_percent": 0}, "nominal_atomic_percent": {"Sb": 59.0, "Se": 27.0, "Te": 14.0}, "method": "One cell of this glass, which learned potentials quenched from the melt and DFT then relaxed. One cell's values scatter about the glass's. The melts were cooled under a load, which was chosen to bring six trial glasses near their measured densities. So fast a quench leaves more disorder than a real glass has, and the composition may really crystallise or unmix. The cells were relaxed in r²SCAN+rVV10 at one k-point, without spin, first by VASP and then more tightly by our DFT code, which moved this cell's atoms by up to 0.07 Å. The density, the neighbours, the spectrum and HSE06's levels are our DFT code's, of the cells as it left them. The moduli, the formation energy and any dielectric constant are VASP's, of the cells as VASP had left them. A cell counts as relaxed if no force is over 0.15 eV/Å. A learned potential proposes how the ions follow a strain or a field, and directions in which it slides are pinned. That can leave one cell's modulus a fifth too high. The moduli are Voigt's averages, an upper bound. Neighbours are counted within 0.4 Å of the sum of their covalent radii but not across four-membered rings, and their means are over the atoms. The mean bond length averages each kind of bond's median. The formation energy is from the elements' crystals and molecules, whose runs had their own cutoff and k-meshes, with no correction. The electrons' responses are plain r²SCAN's. The spectrum is our DFT code's, of independent electrons on a 2×2×2 mesh, with the empty bands raised by HSE06's shift. Tauc's line is fitted where α is 100,000 to 400,000 per cm. The index is at 1550 nm, from that spectrum alone. The index leaves out the defects' absorption, below the Tauc gap or under 0.25 eV in r²SCAN. A nearly gapless cell's index can be a fifth from the others'. In plain r²SCAN this cell's gap is 0.31 eV at Γ, but 0.09 eV on the spectrum's mesh, so a gap at Γ overstates its band gap.", "check_against_measurements": {"summary": "Against measurements on chalcogenide films and glasses, this method's mean error, and its root-mean-square error in a change, were: density 3% low and 4% (32 cases, and 1 with no value); Young's modulus 14% low and 20% (32 cases); index 7% high and 11% (18 cases); dielectric constant κ 4% high and 24% (8 cases, and 2 with no value); Tauc gap 22% low and 29% (27 cases). Over amorphous materials of all sorts, they were 1% high and 2% for 50 bond lengths, and 1% high and 13% for 53 coordination numbers. Between like materials the Tauc gap did no better than predicting no change. There were too few cases to judge dielectric constant κ. No formation energy or thermal conductivity was compared. The check didn't have our DFT code's relaxation, spectra and levels, so the errors with those are untested.", "properties": {"density": {"bar": "met", "least_change_taken_as_resolved": "10%"}, "Young's modulus": {"bar": "missed, with an error in a change of 20%, against a bar of 13% and 44% for predicting no change", "least_change_taken_as_resolved": "22%"}, "refractive index": {"bar": "missed, with an error in a change of 11%, against a bar of 3.5% and 22% for predicting no change", "least_change_taken_as_resolved": "13%"}, "mean bond length": {"bar": "missed, with an error in a change of 2.7% among films, against a bar of 2% and 22% for predicting no change", "least_change_taken_as_resolved": "4%"}, "mean coordination number": {"bar": "missed, with an error in a change of 13% (15% among films), against a bar of 10% and 69% for predicting no change", "least_change_taken_as_resolved": "17%"}}, "failed": {"Tauc gap, between like materials": "an error in a change of 29%, against a bar of 9% and 24% for predicting no change"}}, "atoms_in_the_cell": {"Sb": 60, "Se": 27, "Te": 14}, "density_g_per_cm3": 5.796, "youngs_modulus_gpa": null, "mean_coordination": 2.693, "mean_bond_length_angstrom": 2.798, "formation_energy_ev_per_atom": -0.037, "refractive_index": 4.838, "tauc_gap_ev": 0.574, "bulk_modulus_gpa": null, "shear_modulus_gpa": null, "hse06_gap_between_levels_at_gamma_ev": 0.482, "failures": ["It gave no response to a field. As VASP had left it, its gap in r²SCAN is under 0.25 eV, which is too narrow for a finite field."], "structure_from_the_learned_potential": {"cubic_cell_side_angstrom": 14.539, "positions_angstrom": {"Sb": [[9.678, 8.767, 7.249], [3.249, 0.337, 2.222], [8.521, 1.933, 6.258], [5.918, 10.083, 8.973], [5.644, 6.721, 11.328], [9.562, 5.94, 8.349], [10.106, 0.126, 0.41], [9.039, 1.825, 11.062], [12.386, 5.684, 7.15], [9.154, 9.545, 11.294], [5.056, 2.256, 12.973], [13.093, 1.493, 12.006], [1.679, 4.256, 2.406], [9.613, 10.052, 3.874], [0.896, 3.532, 14.277], [9.588, 10.808, 13.896], [0.272, 14.02, 13.281], [4.303, 10.024, 2.511], [5.248, 3.266, 4.479], [0.776, 11.1, 3.863], [12.547, 12.157, 1.941], [12.25, 1.135, 6.806], [2.352, 3.245, 7.128], [11.005, 14.209, 11.286], [5.777, 13.724, 6.711], [0.815, 1.617, 3.355], [2.543, 1.157, 14.111], [14.204, 2.046, 9.387], [1.129, 14.203, 6.968], [11.322, 8.586, 0.065], [12.165, 12.216, 13.582], [13.886, 10.478, 6.885], [5.092, 6.676, 7.13], [1.236, 6.958, 12.08], [13.18, 9.659, 12.742], [13.42, 3.579, 5.349], [1.377, 7.452, 7.628], [1.762, 8.411, 3.647], [1.31, 9.294, 13.875], [13.644, 13.88, 4.935], [1.89, 12.416, 11.517], [2.435, 11.642, 6.201], [4.541, 3.287, 9.08], [5.469, 10.424, 13.228], [10.346, 0.165, 4.904], [11.414, 13.355, 8.503], [7.919, 8.991, 1.807], [8.517, 5.487, 13.392], [11.61, 4.277, 1.218], [12.007, 4.588, 11.273], [7.387, 10.108, 5.988], [14.108, 4.98, 9.356], [11.132, 2.713, 3.695], [13.942, 7.878, 5.503], [3.098, 0.01, 9.872], [6.235, 0.7, 0.534], [5.457, 14.338, 11.503], [7.474, 5.086, 2.668], [12.473, 8.952, 8.822], [8.415, 2.165, 1.759]], "Se": [[0.595, 7.805, 1.379], [8.018, 13.993, 13.51], [12.013, 11.837, 5.694], [7.053, 7.506, 9.251], [4.512, 12.415, 4.802], [12.1, 9.608, 2.368], [4.477, 12.372, 8.557], [9.999, 12.728, 2.21], [7.522, 11.437, 10.559], [3.415, 8.955, 6.904], [6.936, 1.182, 4.175], [3.741, 12.56, 13.415], [10.312, 7.77, 4.969], [6.399, 5.192, 0.303], [7.204, 4.431, 11.37], [9.751, 6.158, 1.895], [3.743, 5.828, 9.316], [11.551, 10.99, 10.113], [8.09, 12.524, 6.739], [9.706, 3.05, 13.998], [7.411, 8.181, 12.897], [0.521, 9.091, 9.553], [3.449, 1.564, 5.487], [9.397, 4.127, 5.158], [4.298, 8.672, 0.28], [10.538, 6.69, 10.657], [4.302, 2.912, 1.987]], "Te": [[6.227, 7.593, 3.75], [14.194, 12.936, 9.026], [2.975, 5.428, 5.442], [13.267, 1.38, 1.422], [7.064, 0.783, 9.36], [3.911, 9.335, 11.022], [2.213, 11.96, 1.596], [6.613, 11.522, 1.739], [13.354, 6.025, 13.382], [2.009, 2.521, 10.91], [10.436, 2.917, 8.848], [13.606, 5.487, 3.127], [3.011, 5.315, 13.533], [6.591, 4.13, 7.275]]}}, "structure_relaxed_by_dft": {"cubic_cell_side_angstrom": 14.76, "positions_angstrom": {"Sb": [[9.552, 8.764, 7.383], [3.269, 0.312, 2.181], [8.604, 2.086, 6.392], [6.004, 10.597, 9.221], [5.901, 6.839, 11.657], [9.061, 6.132, 8.991], [10.253, 0.059, 0.296], [9.308, 1.971, 10.939], [12.571, 5.616, 7.163], [9.208, 9.709, 11.541], [5.198, 2.171, 13.203], [13.372, 1.616, 12.245], [1.797, 4.193, 2.448], [9.601, 10.14, 4.104], [1.078, 3.59, 14.499], [9.854, 11.009, 14.066], [0.334, 14.295, 13.394], [4.292, 10.182, 2.339], [5.316, 3.142, 4.512], [0.793, 11.267, 3.904], [12.764, 12.329, 1.739], [12.472, 1.068, 6.864], [2.493, 3.333, 7.259], [11.224, 14.621, 11.483], [5.851, 13.854, 6.785], [0.84, 1.585, 3.339], [2.624, 1.186, 14.271], [14.54, 2.172, 9.632], [1.146, 14.326, 7.018], [11.374, 8.704, 0.245], [12.5, 12.154, 13.596], [13.99, 10.593, 6.901], [5.023, 6.96, 7.271], [1.321, 6.997, 12.328], [13.243, 9.387, 12.992], [13.688, 3.49, 5.505], [1.279, 7.488, 7.89], [1.733, 8.544, 3.76], [1.17, 9.343, 14.097], [13.861, 14.049, 5.009], [2.009, 12.826, 11.575], [2.459, 11.836, 6.233], [4.77, 3.491, 9.113], [5.574, 10.683, 13.368], [10.447, 0.315, 5.039], [11.664, 13.501, 8.82], [8.024, 8.992, 1.96], [8.849, 5.567, 13.775], [12.067, 4.134, 1.361], [12.076, 4.774, 11.319], [7.34, 10.058, 5.925], [14.26, 5.079, 9.479], [11.285, 2.867, 3.929], [14.076, 7.892, 5.704], [3.19, 0.268, 10.03], [6.444, 0.61, 0.509], [5.574, 14.564, 11.582], [7.481, 5.11, 2.628], [12.494, 9.148, 8.85], [8.631, 2.151, 1.593]], "Se": [[0.853, 7.784, 1.421], [8.142, 14.153, 13.622], [12.187, 12.082, 5.79], [7.116, 7.85, 9.542], [4.48, 12.71, 4.836], [12.451, 9.815, 2.327], [4.426, 12.655, 8.689], [10.271, 13.027, 2.188], [7.605, 11.722, 10.964], [3.288, 9.049, 7.39], [7.058, 1.187, 4.33], [3.789, 12.807, 13.553], [10.383, 7.843, 5.101], [6.581, 5.144, 0.165], [7.498, 4.73, 11.498], [9.739, 6.132, 1.884], [3.903, 5.95, 9.492], [11.701, 11.177, 10.274], [7.997, 12.398, 6.962], [9.826, 3.081, 14.165], [7.56, 8.395, 13.208], [0.224, 9.028, 9.816], [3.525, 1.555, 5.642], [9.467, 4.259, 5.159], [4.309, 8.895, 0.096], [10.757, 6.994, 10.883], [4.456, 2.787, 2.012]], "Te": [[6.187, 7.565, 3.621], [14.472, 12.992, 9.082], [3.038, 5.559, 5.648], [13.475, 1.46, 1.401], [7.278, 0.766, 9.424], [4.102, 9.623, 11.148], [2.174, 12.102, 1.578], [6.733, 11.563, 1.828], [13.619, 6.061, 13.454], [2.135, 2.788, 11.106], [10.684, 3.156, 8.741], [13.92, 5.415, 3.112], [3.13, 5.436, 13.85], [6.703, 4.442, 7.278]]}}, "structure_as_vasp_had_left_it": {"cubic_cell_side_angstrom": 14.758, "positions_angstrom": {"Sb": [[9.556, 8.72, 7.391], [3.276, 0.293, 2.193], [8.605, 2.078, 6.384], [5.995, 10.578, 9.215], [5.87, 6.851, 11.646], [9.035, 6.069, 9.022], [10.264, 0.069, 0.285], [9.291, 1.979, 10.946], [12.57, 5.632, 7.158], [9.212, 9.7, 11.535], [5.195, 2.171, 13.19], [13.365, 1.63, 12.253], [1.808, 4.198, 2.447], [9.616, 10.137, 4.109], [1.072, 3.586, 14.492], [9.848, 11.02, 14.063], [0.327, 14.29, 13.398], [4.301, 10.173, 2.354], [5.314, 3.139, 4.515], [0.789, 11.265, 3.908], [12.782, 12.344, 1.732], [12.472, 1.077, 6.859], [2.48, 3.333, 7.256], [11.215, 14.626, 11.482], [5.856, 13.845, 6.785], [0.835, 1.584, 3.343], [2.628, 1.177, 14.276], [14.532, 2.178, 9.626], [1.15, 14.343, 7.036], [11.374, 8.71, 0.253], [12.506, 12.155, 13.577], [13.986, 10.588, 6.915], [5.044, 6.957, 7.266], [1.326, 7.001, 12.319], [13.242, 9.375, 12.976], [13.689, 3.505, 5.486], [1.294, 7.5, 7.882], [1.747, 8.541, 3.76], [1.179, 9.352, 14.095], [13.863, 14.046, 5.014], [2.0, 12.81, 11.574], [2.449, 11.829, 6.256], [4.758, 3.481, 9.123], [5.583, 10.68, 13.372], [10.45, 0.307, 5.024], [11.649, 13.512, 8.803], [8.035, 8.986, 1.957], [8.838, 5.584, 13.761], [12.054, 4.163, 1.339], [12.083, 4.767, 11.329], [7.35, 10.045, 5.932], [14.266, 5.097, 9.477], [11.275, 2.873, 3.909], [14.071, 7.897, 5.692], [3.186, 0.257, 10.022], [6.44, 0.614, 0.511], [5.574, 14.542, 11.583], [7.478, 5.096, 2.624], [12.484, 9.128, 8.861], [8.634, 2.155, 1.603]], "Se": [[0.857, 7.782, 1.417], [8.14, 14.159, 13.614], [12.175, 12.083, 5.808], [7.11, 7.852, 9.532], [4.483, 12.668, 4.847], [12.472, 9.826, 2.328], [4.418, 12.653, 8.687], [10.281, 13.026, 2.181], [7.593, 11.709, 10.967], [3.312, 9.057, 7.363], [7.059, 1.175, 4.325], [3.796, 12.81, 13.546], [10.386, 7.824, 5.092], [6.571, 5.135, 0.159], [7.479, 4.731, 11.486], [9.734, 6.137, 1.867], [3.892, 5.952, 9.486], [11.677, 11.176, 10.261], [8.004, 12.386, 6.981], [9.83, 3.089, 14.165], [7.55, 8.388, 13.208], [0.248, 9.049, 9.804], [3.522, 1.543, 5.647], [9.457, 4.263, 5.152], [4.301, 8.893, 0.101], [10.738, 6.978, 10.902], [4.45, 2.792, 2.019]], "Te": [[6.183, 7.568, 3.622], [14.459, 12.997, 9.095], [3.054, 5.552, 5.632], [13.468, 1.476, 1.394], [7.268, 0.766, 9.409], [4.088, 9.616, 11.154], [2.178, 12.107, 1.582], [6.741, 11.564, 1.817], [13.625, 6.058, 13.474], [2.135, 2.792, 11.106], [10.672, 3.182, 8.748], [13.917, 5.43, 3.11], [3.136, 5.439, 13.845], [6.706, 4.432, 7.286]]}}, "notes_on_the_results": {"why_null": "Values of youngs_modulus_gpa, bulk_modulus_gpa and shear_modulus_gpa that aren't known to be sound are left out."}, "run_times": ["melt and quench on a learned NEP in LAMMPS, and an anneal on PET-MAD-S 1.6, 6 runs (99 to 101 atoms): 968 to 1,256 s each on 4 vCPUs (AMD EPYC).", "r²SCAN+rVV10 relaxation in our DFT code, 6 runs (99 to 101 atoms): 114 to 163 s each on 8 vCPUs (AMD EPYC).", "r²SCAN optical spectrum and HSE06 levels in our DFT code, 6 runs (99 to 101 atoms): 114 to 210 s each on 16 vCPUs (AMD EPYC, Intel Xeon)."]}